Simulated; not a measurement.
{"formula": "Ba5SrO6", "space_group": "C2/m", "property": "elastic stiffness", "method": {"name": "r²SCAN, from the stresses under strains of about 1% with the atoms relaxed, at 0 K", "program": "dft", "known_error": "In our tests of r²SCAN on semiconductors and insulators without moments, the bulk modulus was typically 6% from the measured one (167 crystals), and the shear modulus 4%, mostly too high (57)."}, "notes": ["The constants are the independent ones, in Voigt's notation, with x along a and y in the plane of a and b.", "The first three moduli are a polycrystal's, as Hill's means of Reuss's and Voigt's bounds, and they give the sound speeds and the Debye temperature. The hydrostatic bulk modulus is a single crystal's, in the limit of zero pressure. The minimum conductivity is Cahill's estimate of what vibrations alone would carry in the same solid fully disordered, at high temperature, and isn't the crystal's.", "An elastically stable crystal can still have unstable vibrations.", "The remaining notes are on the crystal's structure and ground state.", "The gap in r²SCAN is typically 20 to 30% too narrow, by our tests."], "structure": {"cell": {"a": 6.717, "b": 11.636, "c": 6.706, "beta": 109.49}, "sites": [["Ba", "2a", 0, 0, 0], ["Ba", "4g", 0, 0.3355, 0], ["Ba", "4h", 0, 0.1672, 0.5], ["Sr", "2d", 0, 0.5, 0.5], ["O", "4i", 0.2611, 0, 0.7452], ["O", "8j", 0.2415, 0.3398, 0.7439]], "relaxed_in": "r²SCAN", "starting_structure": "a calculated one from the Alexandria database"}, "values": {"bulk_modulus_GPa": 77.5, "shear_modulus_GPa": 39.5, "young_modulus_GPa": 101, "poisson_ratio": 0.28, "elastically_stable": true, "elastic_constants_GPa": {"C11": 130, "C12": 50.9, "C13": 52.9, "C22": 129, "C23": 52.7, "C33": 127, "C44": 41.5, "C55": 41.9, "C66": 38.6, "C15": -3.4, "C25": 3.1, "C35": -0.2, "C46": 3.5}, "density_g_per_cm3": 5.85, "hydrostatic_bulk_modulus_GPa": 77.5, "bulk_modulus_bounds_GPa": [77.5, 77.5], "shear_modulus_bounds_GPa": [39.3, 39.6], "universal_anisotropy_index": 0.04, "bulk_over_shear_modulus": 1.96, "young_moduli_along_x_y_z_GPa": [99.3, 98.4, 95.6], "linear_compressibilities_along_x_y_z_per_TPa": [4.26, 4.32, 4.32], "longitudinal_sound_speed_km_per_s": 4.72, "transverse_sound_speed_km_per_s": 2.6, "mean_sound_speed_km_per_s": 2.89, "debye_temperature_K": 314, "minimum_lattice_thermal_conductivity_W_per_m_K": 0.73}, "ground_state": {"method": "r²SCAN", "program": "dft", "energy_above_hull_meV_per_atom": 13, "magnetic_order": "none"}, "run_times": {"this_property": ["r²SCAN relaxation in a fixed cell for the elastic constants, 4 runs (12 atoms, 100 k-points, 3 steps): 16 to 26 s each on 4 vCPUs (Intel Xeon 6975P-C), summing to 84 s.", "r²SCAN relaxation in a fixed cell for the elastic constants, 4 runs (12 atoms, 100 k-points, 3 steps): 10 to 17 s each on 16 vCPUs, summing to 54 s.", "Together these used 20 vCPU-minutes."]}}